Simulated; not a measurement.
{"formula": "KCu2VSe4", "space_group": "Ama2", "property": "infrared spectrum", "method": {"name": "r²SCAN, from the harmonic vibrations at Γ and the Born charges", "program": "dft", "known_error": "In our tests of r²SCAN on 200 measured infrared and Raman lines of 41 crystals, half of the frequencies were within 1.6% and nine in ten within 7%, soft ones worst, but no intensity was compared with a measurement."}, "notes": ["By symmetry, the optical modes are 9A2, seen in Raman spectra alone; and 13A1 + 9B1 + 14B2, seen in both Raman and infrared spectra.", "Only a few kinds of bond are examined in naming a mode's motion, so it may also stretch others.", "The lines are at their harmonic, transverse frequencies. Stability away from Γ wasn't calculated. Intensities are areas, averaged over directions and for a mole of the formula as it's written. A relative one has the largest as 100, and is null where symmetry forbids the line. Brackets give the direction of the field that is absorbed. Only the main shares of the kinetic energy are given.", "The remaining notes are on the crystal's structure and ground state.", "r²SCAN puts Cu's and Ag's filled d levels too high, so such a compound's gap is typically 0.6 to 1.1 eV too narrow, and can close."], "structure": {"cell": {"a": 7.625, "b": 18.706, "c": 5.566}, "sites": [["K", "4b", 0.25, 0.1846, 0], ["Cu", "4a", 0, 0, 0.2528], ["Cu", "4b", 0.25, 0.3921, 0.2358], ["V", "4b", 0.25, 0.3921, 0.7364], ["Se", "4b", 0.25, 0.2918, 0.5017], ["Se", "4b", 0.25, 0.4951, 0.4926], ["Se", "8c", -0.0007, 0.1092, 0.4746]], "relaxed_in": "r²SCAN", "starting_structure": "a measured one from the Crystallography Open Database"}, "values": {"infrared_active_lines": 36, "strongest_line_cm-1": 374, "its_intensity_km_per_mol": 155, "total_intensity_km_per_mol": 614, "highest_polar_longitudinal_frequency_cm-1": 382, "lines": [{"frequency_cm-1": 30, "symmetry": "B1 (∥ a)", "relative_intensity": 17, "raman_active": true, "kinetic_energy": "Se 53%, K 37%"}, {"frequency_cm-1": 42, "symmetry": "A2", "relative_intensity": null, "raman_active": true, "kinetic_energy": "Se 83%"}, {"frequency_cm-1": 44, "symmetry": "B1 (∥ a)", "relative_intensity": 20, "raman_active": true, "kinetic_energy": "K 54%, Se 29%, Cu 17%"}, {"frequency_cm-1": 46, "symmetry": "A2", "relative_intensity": null, "raman_active": true, "kinetic_energy": "K 84%"}, {"frequency_cm-1": 50, "symmetry": "B2 (∥ b)", "relative_intensity": 1, "raman_active": true, "kinetic_energy": "Se 67%, Cu 19%"}, {"frequency_cm-1": 63, "symmetry": "A1 (∥ c)", "relative_intensity": 0, "raman_active": true, "kinetic_energy": "K 39%, Se 32%, Cu 25%"}, {"frequency_cm-1": 65, "symmetry": "A2", "relative_intensity": null, "raman_active": true, "kinetic_energy": "Se 55%, Cu 36%"}, {"frequency_cm-1": 68, "symmetry": "A1 (∥ c)", "relative_intensity": 12, "raman_active": true, "kinetic_energy": "K 60%, Se 21%, Cu 19%"}, {"frequency_cm-1": 71, "symmetry": "B2 (∥ b)", "relative_intensity": 26, "raman_active": true, "kinetic_energy": "K 85%"}, {"frequency_cm-1": 71, "symmetry": "B1 (∥ a)", "relative_intensity": 1, "raman_active": true, "kinetic_energy": "Se 58%, Cu 41%"}, {"frequency_cm-1": 75, "symmetry": "B2 (∥ b)", "relative_intensity": 0, "raman_active": true, "kinetic_energy": "Cu 40%, Se 38%, K 22%"}, {"frequency_cm-1": 77, "symmetry": "A2", "relative_intensity": null, "raman_active": true, "kinetic_energy": "Cu 51%, Se 46%"}, {"frequency_cm-1": 83, "symmetry": "A1 (∥ c)", "relative_intensity": 2, "raman_active": true, "kinetic_energy": "K 41%, Se 39%, Cu 16%"}, {"frequency_cm-1": 89, "symmetry": "B2 (∥ b)", "relative_intensity": 20, "raman_active": true, "kinetic_energy": "K 78%"}, {"frequency_cm-1": 95, "symmetry": "B1 (∥ a)", "relative_intensity": 0, "raman_active": true, "kinetic_energy": "Se 82%, Cu 16%"}, {"frequency_cm-1": 96, "symmetry": "A1 (∥ c)", "relative_intensity": 13, "raman_active": true, "kinetic_energy": "K 51%, Se 32%"}, {"frequency_cm-1": 116, "symmetry": "A2", "relative_intensity": null, "raman_active": true, "kinetic_energy": "Se 89%"}, {"frequency_cm-1": 134, "symmetry": "B1 (∥ a)", "relative_intensity": 10, "raman_active": true, "kinetic_energy": "Se 66%, Cu 26%"}, {"frequency_cm-1": 137, "symmetry": "B2 (∥ b)", "relative_intensity": 12, "raman_active": true, "kinetic_energy": "Se 79%"}, {"frequency_cm-1": 141, "symmetry": "A1 (∥ c)", "relative_intensity": 0, "raman_active": true, "kinetic_energy": "Se 83%"}, {"frequency_cm-1": 142, "symmetry": "B2 (∥ b)", "relative_intensity": 0, "raman_active": true, "kinetic_energy": "Cu 60%, Se 36%"}, {"frequency_cm-1": 145, "symmetry": "A1 (∥ c)", "relative_intensity": 16, "raman_active": true, "kinetic_energy": "Se 56%, Cu 39%"}, {"frequency_cm-1": 149, "symmetry": "B2 (∥ b)", "relative_intensity": 1, "raman_active": true, "kinetic_energy": "Se 54%, Cu 43%"}, {"frequency_cm-1": 168, "symmetry": "A2", "relative_intensity": null, "raman_active": true, "kinetic_energy": "Se 55%, Cu 36%", "motion": "stretches Cu–Se"}, {"frequency_cm-1": 170, "symmetry": "A1 (∥ c)", "relative_intensity": 6, "raman_active": true, "kinetic_energy": "Cu 57%, Se 33%", "motion": "stretches Cu–Se"}, {"frequency_cm-1": 176, "symmetry": "B2 (∥ b)", "relative_intensity": 1, "raman_active": true, "kinetic_energy": "Se 47%, Cu 45%", "motion": "stretches Cu–Se"}, {"frequency_cm-1": 178, "symmetry": "B1 (∥ a)", "relative_intensity": 2, "raman_active": true, "kinetic_energy": "Cu 62%, Se 31%", "motion": "stretches Cu–Se"}, {"frequency_cm-1": 184, "symmetry": "A1 (∥ c)", "relative_intensity": 0, "raman_active": true, "kinetic_energy": "Se 80%, Cu 18%", "motion": "stretches Cu–Se"}, {"frequency_cm-1": 192, "symmetry": "B2 (∥ b)", "relative_intensity": 1, "raman_active": true, "kinetic_energy": "Se 50%, Cu 46%", "motion": "stretches Cu–Se"}, {"frequency_cm-1": 193, "symmetry": "A2", "relative_intensity": null, "raman_active": true, "kinetic_energy": "Se 70%, Cu 30%", "motion": "stretches Cu–Se"}, {"frequency_cm-1": 196, "symmetry": "A1 (∥ c)", "relative_intensity": 0, "raman_active": true, "kinetic_energy": "Se 67%, Cu 31%", "motion": "stretches Cu–Se"}, {"frequency_cm-1": 199, "symmetry": "B1 (∥ a)", "relative_intensity": 0, "raman_active": true, "kinetic_energy": "Se 50%, Cu 50%", "motion": "stretches Cu–Se"}, {"frequency_cm-1": 201, "symmetry": "A2", "relative_intensity": null, "raman_active": true, "kinetic_energy": "Se 63%, Cu 37%", "motion": "stretches Cu–Se"}, {"frequency_cm-1": 201, "symmetry": "B2 (∥ b)", "relative_intensity": 0, "raman_active": true, "kinetic_energy": "Se 62%, Cu 37%", "motion": "stretches Cu–Se"}, {"frequency_cm-1": 208, "symmetry": "B1 (∥ a)", "relative_intensity": 0, "raman_active": true, "kinetic_energy": "Cu 52%, Se 47%", "motion": "stretches Cu–Se"}, {"frequency_cm-1": 209, "symmetry": "A1 (∥ c)", "relative_intensity": 0, "raman_active": true, "kinetic_energy": "Se 52%, Cu 48%", "motion": "stretches Cu–Se"}, {"frequency_cm-1": 210, "symmetry": "B2 (∥ b)", "relative_intensity": 0, "raman_active": true, "kinetic_energy": "Se 56%, Cu 43%", "motion": "stretches Cu–Se"}, {"frequency_cm-1": 237, "symmetry": "A1 (∥ c)", "relative_intensity": 0, "raman_active": true, "kinetic_energy": "Se 99%"}, {"frequency_cm-1": 243, "symmetry": "B2 (∥ b)", "relative_intensity": 0, "raman_active": true, "kinetic_energy": "Se 86%"}, {"frequency_cm-1": 354, "symmetry": "A1 (∥ c)", "relative_intensity": 30, "raman_active": true, "kinetic_energy": "V 73%, Se 24%", "motion": "stretches V–Se"}, {"frequency_cm-1": 356, "symmetry": "B2 (∥ b)", "relative_intensity": 21, "raman_active": true, "kinetic_energy": "V 73%, Se 24%", "motion": "stretches V–Se"}, {"frequency_cm-1": 358, "symmetry": "A2", "relative_intensity": null, "raman_active": true, "kinetic_energy": "V 74%, Se 25%", "motion": "stretches V–Se"}, {"frequency_cm-1": 360, "symmetry": "B1 (∥ a)", "relative_intensity": 49, "raman_active": true, "kinetic_energy": "V 71%, Se 26%", "motion": "stretches V–Se"}, {"frequency_cm-1": 374, "symmetry": "A1 (∥ c)", "relative_intensity": 100, "raman_active": true, "kinetic_energy": "V 75%, Se 23%", "motion": "stretches V–Se"}, {"frequency_cm-1": 379, "symmetry": "B2 (∥ b)", "relative_intensity": 31, "raman_active": true, "kinetic_energy": "V 76%, Se 22%", "motion": "stretches V–Se"}]}, "ground_state": {"method": "r²SCAN", "program": "dft", "energy_above_hull_meV_per_atom": 0, "magnetic_order": "none"}, "notes_on_the_results": {"notes": ["The Born charges, as means over directions and each element's atoms, are 1.49 for K, 0.22 for Cu, 1.51 for V and −0.86 for Se. A line's dipole needn't follow from the mean Born charges, since their principal values run from 0.80 to 2.51 for V and from −2.94 to 0.09 for Se."]}, "run_times": {"this_property": ["r²SCAN DFPT Γ-point phonons, permittivity and Born charges with their ground state (16 atoms, 72 k-points, further k-points of its own for the field's response): 2.9 min on 16 vCPUs (Intel Xeon).", "r²SCAN DFPT Γ-point phonons with their ground state (16 atoms, 216 k-points): 4.0 min on 16 vCPUs (Intel Xeon).", "Together these used 1.8 vCPU-hours."]}}